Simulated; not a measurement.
{"material": "amorphous SiZrO₄ on GaSb", "family": "amorphous insulators on silicon, germanium and other cubic channels", "design": {"channel": "GaSb", "host": "Si", "guest": "Zr", "share": 0.5, "nitrogen": 0}, "what": "one periodic stack of amorphous SiZrO₄ and GaSb(001), with two interfaces", "formula": "Ga48Zr27O120Sb40Si27", "method": "A stack is periodic, with two abrupt interfaces on GaSb(001), and has no native oxide, interlayer, hydrogen or fixed charge. Both of the channel's faces end in Ga. The insulator has just enough extra anions to take the electrons of the faces' cut bonds. The insulator was melted and quenched between the faces by the learned potential PET-MAD, with every mass set to 25 u, under restraints that keep the channel whole, its back bonds free of anions, the anions apart and the film unpolarised. Then r²SCAN relaxed it for up to about eight steps at one k-point, with the channel's inner planes held, and lined up the two sides by the potentials at their atoms. The insulator's edges are medians over 6 cells of the glass alone, which PET-MAD quenched and r²SCAN relaxed. They are from PBE0 with 1/ε∞ of exact exchange, in one snapshot of PET-MAD's zero-point and 300 K vibrations. The channel's edges are HSE06's at r²SCAN's lattice, with the valence edge raised as spin–orbit coupling raises r²SCAN's. The code is our DFT code, but for the channel's lattice and spin–orbit shift and the glass's ε∞, which are VASP's.", "check_against_measurements": {"summary": "This method failed its check, against internal photoemission from one group on 12 channels and photoemission from seven groups on silicon. Between channels, a change in the insulator's conduction edge over the channel's valence edge was 0.68 eV off (root mean square), where 0.5 was allowed and predicting no change gives 0.70. A change of insulator was 0.69 eV off for electrons, against 0.64, and 0.87 for holes, against 0.92. Without silica, both were about twice as far off as predicting no change. Against internal photoemission, the conduction edges of insulators other than silica lay 0.5 eV too low on silicon, on average, and 0.5 eV too high on germanium. Barriers for holes were 0.7 eV too high on average, and Al₂O₃'s and HfO₂'s on silicon 0.9 to 2.3 eV too high. Nine of the alloy channels weren't compared, SiGe among them. The channel's gap, which the barrier for electrons subtracts, is unchecked, as are the density, the permittivity and the bonds.", "properties": {}}, "caveats": ["The potential feels no long-range field, and it sets where the ions near the interface end up, and so the interface's dipole. Melting eight pairs again in r²SCAN moved their mean barriers by up to 0.7 eV, and the standard errors leave that out.", "A stack has a gap if r²SCAN gives it over 0.3 eV at its one k-point. The others are averaged in, and the mean is unsound if they are the majority.", "By our own rule, a cell is partly crystallised if its cations' strongest Bragg peak is over half a perfect crystal's. Glassy ones have 0.15 to 0.4 of it, and some lie between.", "The hybrid's gaps of these glasses can miss those of real films by about 2 eV either way. Silica's is 9.9 eV against a measured 8.9 (Afanas'ev and Stesmans, 2000)."], "this_stack": {"electron_barrier_ev": 2.568, "hole_barrier_ev": 4.224, "r2scan_gap_at_one_k_point_ev": 1.109}, "mean_of_all_stacks": {"electron_barrier_ev": 2.404, "hole_barrier_ev": 4.388, "percent_with_a_gap": 100.0}, "partly_crystallised": false, "strongest_bragg_peak_of_the_cations": 0.229, "mean_atom_of_the_channel_faces": {"bonds_to_insulator_anions": 1.875, "bonds_to_insulator_cations": 0.062, "bonds_along_the_face": 0.0, "share_with_under_four_bonds": 0.188}, "largest_force_left_ev_angstrom": 0.047, "quench_ps": 13.8, "structure_from_learned_potential": {"lattice_angstrom": [[12.272, 0.0, 0.0], [0.0, 12.272, 0.0], [0.0, 0.0, 34.216]], "sites_fractional": [["Ga", 0.98, 0.9769, 0.4448], ["Ga", 0.2748, 0.2446, 0.4599], ["Ga", 0.0017, 0.4941, 0.4489], ["Ga", 0.2258, 0.7849, 0.4672], ["Ga", 0.5445, 0.0349, 0.4327], ["Ga", 0.7102, 0.2308, 0.4573], ["Ga", 0.4853, 0.52, 0.4358], ["Ga", 0.7949, 0.7714, 0.4485], ["Sb", 0.1373, 0.3665, 0.4094], ["Sb", 0.3809, 0.1372, 0.4022], ["Sb", 0.131, 0.8768, 0.4029], ["Sb", 0.3495, 0.6491, 0.4031], ["Sb", 0.6272, 0.3796, 0.4055], ["Sb", 0.867, 0.1338, 0.409], ["Sb", 0.6374, 0.8644, 0.4033], ["Sb", 0.8896, 0.6279, 0.4021], ["Ga", 0.0034, 0.2494, 0.3624], ["Ga", 0.2549, 0.0048, 0.3593], ["Ga", 0.0065, 0.7539, 0.3576], ["Ga", 0.2484, 0.4992, 0.3604], ["Ga", 0.5065, 0.2582, 0.3577], ["Ga", 0.7533, 0.0034, 0.36], ["Ga", 0.4972, 0.7482, 0.3589], ["Ga", 0.7545, 0.5048, 0.3598], ["Sb", 0.125, 0.125, 0.3138], ["Sb", 0.375, 0.375, 0.3138], ["Sb", 0.125, 0.625, 0.3138], ["Sb", 0.375, 0.875, 0.3138], ["Sb", 0.625, 0.125, 0.3138], ["Sb", 0.875, 0.375, 0.3138], ["Sb", 0.625, 0.625, 0.3138], ["Sb", 0.875, 0.875, 0.3138], ["Ga", 0.0, 0.0, 0.269], ["Ga", 0.25, 0.25, 0.269], ["Ga", 0.0, 0.5, 0.269], ["Ga", 0.25, 0.75, 0.269], ["Ga", 0.5, 0.0, 0.269], ["Ga", 0.75, 0.25, 0.269], ["Ga", 0.5, 0.5, 0.269], ["Ga", 0.75, 0.75, 0.269], ["Sb", 0.125, 0.375, 0.2242], ["Sb", 0.375, 0.125, 0.2242], ["Sb", 0.125, 0.875, 0.2242], ["Sb", 0.375, 0.625, 0.2242], ["Sb", 0.625, 0.375, 0.2242], ["Sb", 0.875, 0.125, 0.2242], ["Sb", 0.625, 0.875, 0.2242], ["Sb", 0.875, 0.625, 0.2242], ["Ga", 0.0, 0.25, 0.1793], ["Ga", 0.25, 0.0, 0.1793], ["Ga", 0.0, 0.75, 0.1793], ["Ga", 0.25, 0.5, 0.1793], ["Ga", 0.5, 0.25, 0.1793], ["Ga", 0.75, 0.0, 0.1793], ["Ga", 0.5, 0.75, 0.1793], ["Ga", 0.75, 0.5, 0.1793], ["Sb", 0.125, 0.125, 0.1345], ["Sb", 0.375, 0.375, 0.1345], ["Sb", 0.125, 0.625, 0.1345], ["Sb", 0.375, 0.875, 0.1345], ["Sb", 0.625, 0.125, 0.1345], ["Sb", 0.875, 0.375, 0.1345], ["Sb", 0.625, 0.625, 0.1345], ["Sb", 0.875, 0.875, 0.1345], ["Ga", 0.0026, 0.9954, 0.0866], ["Ga", 0.245, 0.256, 0.089], ["Ga", 0.9918, 0.5092, 0.0881], ["Ga", 0.2462, 0.7533, 0.0905], ["Ga", 0.4946, 0.0056, 0.0924], ["Ga", 0.7474, 0.252, 0.0888], ["Ga", 0.5046, 0.4951, 0.0883], ["Ga", 0.753, 0.7472, 0.0892], ["Sb", 0.1187, 0.3855, 0.0438], ["Sb", 0.3678, 0.122, 0.0473], ["Sb", 0.1162, 0.8542, 0.0414], ["Sb", 0.3841, 0.6367, 0.0478], ["Sb", 0.6191, 0.3635, 0.0397], ["Sb", 0.8729, 0.131, 0.0436], ["Sb", 0.6322, 0.8907, 0.052], ["Sb", 0.8602, 0.6206, 0.0387], ["Ga", 0.967, 0.2818, 0.0003], ["Ga", 0.2596, 0.9773, 0.0051], ["Ga", 0.9871, 0.7279, 0.9882], ["Ga", 0.246, 0.5234, 0.0065], ["Ga", 0.5118, 0.2051, 0.9988], ["Ga", 0.7242, 0.0264, 0.0013], ["Ga", 0.4952, 0.7902, 0.0084], ["Ga", 0.7524, 0.4724, 0.9914], ["O", 0.4643, 0.4179, 0.9135], ["O", 0.7311, 0.7388, 0.5661], ["Si", 0.5111, 0.6145, 0.7974], ["O", 0.9558, 0.174, 0.7523], ["Si", 0.4341, 0.6385, 0.5182], ["O", 0.9455, 0.4959, 0.8865], ["O", 0.129, 0.1751, 0.8038], ["Si", 0.2906, 0.0573, 0.578], ["Zr", 0.2263, 0.6083, 0.6156], ["Zr", 0.4793, 0.4911, 0.6007], ["O", 0.5414, 0.7122, 0.5291], ["O", 0.5448, 0.9597, 0.6158], ["O", 0.9361, 0.6991, 0.5478], ["O", 0.6981, 0.7184, 0.6763], ["O", 0.9537, 0.4367, 0.5526], ["O", 0.2922, 0.7657, 0.6111], ["Zr", 0.6425, 0.2559, 0.5853], ["O", 0.3341, 0.7222, 0.5054], ["O", 0.7635, 0.9726, 0.9518], ["Si", 0.6435, 0.2192, 0.7593], ["O", 0.9321, 0.2625, 0.9088], ["Zr", 0.3707, 0.4182, 0.8496], ["O", 0.4374, 0.9916, 0.9125], ["O", 0.3193, 0.9233, 0.6772], ["O", 0.0881, 0.5965, 0.8473], ["O", 0.588, 0.375, 0.6295], ["Si", 0.6428, 0.0264, 0.6352], ["Zr", 0.1026, 0.5453, 0.9116], ["O", 0.335, 0.2764, 0.8881], ["Zr", 0.1439, 0.9657, 0.6615], ["Zr", 0.972, 0.4884, 0.8237], ["O", 0.7242, 0.2265, 0.7983], ["O", 0.0596, 0.8098, 0.8417], ["Zr", 0.7968, 0.4319, 0.5241], ["Si", 0.744, 0.6533, 0.8252], ["O", 0.6195, 0.1171, 0.465], ["O", 0.9022, 0.1551, 0.5829], ["Zr", 0.8429, 0.3938, 0.9124], ["O", 0.9851, 0.3724, 0.6454], ["O", 0.4661, 0.5384, 0.7616], ["O", 0.0994, 0.5376, 0.4867], ["O", 0.2495, 0.9774, 0.9514], ["O", 0.4466, 0.7278, 0.792], ["O", 0.0671, 0.4819, 0.7755], ["Zr", 0.8951, 0.1863, 0.8047], ["O", 0.5824, 0.6074, 0.6168], ["O", 0.6937, 0.6229, 0.8686], ["O", 0.2754, 0.5162, 0.882], ["Si", 0.1469, 0.7166, 0.8527], ["O", 0.1007, 0.8873, 0.5656], ["O", 0.6752, 0.1033, 0.7409], ["O", 0.3824, 0.3496, 0.7447], ["O", 0.3611, 0.5293, 0.6344], ["Zr", 0.791, 0.7957, 0.7157], ["O", 0.6356, 0.1565, 0.6321], ["O", 0.7096, 0.488, 0.9388], ["O", 0.8791, 0.4677, 0.4773], ["Zr", 0.9839, 0.8611, 0.5269], ["Zr", 0.5983, 0.4843, 0.8856], ["O", 0.4936, 0.9905, 0.7315], ["Si", 0.1792, 0.0319, 0.4999], ["O", 0.7798, 0.3428, 0.5804], ["O", 0.5321, 0.3613, 0.8456], ["Zr", 0.4118, 0.8684, 0.6318], ["O", 0.1243, 0.1836, 0.8927], ["O", 0.5116, 0.6209, 0.9107], ["O", 0.8367, 0.5663, 0.8118], ["O", 0.2566, 0.5647, 0.9567], ["O", 0.1035, 0.667, 0.738], ["O", 0.857, 0.6035, 0.6102], ["O", 0.3115, 0.8888, 0.7765], ["O", 0.5344, 0.0674, 0.8528], ["O", 0.7179, 0.361, 0.8759], ["O", 0.685, 0.8872, 0.7449], ["Zr", 0.2296, 0.1778, 0.8507], ["O", 0.107, 0.3849, 0.9232], ["Zr", 0.637, 0.7393, 0.9176], ["Si", 0.5863, 0.662, 0.6606], ["Zr", 0.3469, 0.6341, 0.9145], ["O", 0.7967, 0.7741, 0.8258], ["O", 0.0903, 0.8291, 0.6878], ["Si", 0.8845, 0.9252, 0.6363], ["Si", 0.3924, 0.2421, 0.772], ["O", 0.0504, 0.9956, 0.4943], ["O", 0.0822, 0.6051, 0.639], ["Zr", 0.3349, 0.9861, 0.7326], ["O", 0.5096, 0.3217, 0.5575], ["Si", 0.6698, 0.6782, 0.5293], ["O", 0.9106, 0.0338, 0.8214], ["Zr", 0.0596, 0.5726, 0.5388], ["Zr", 0.948, 0.3074, 0.5908], ["O", 0.5821, 0.7451, 0.9704], ["O", 0.2595, 0.7369, 0.8286], ["O", 0.7277, 0.3018, 0.5028], ["Zr", 0.1146, 0.1678, 0.7462], ["Si", 0.0591, 0.2601, 0.9231], ["Si", 0.3613, 0.9135, 0.9418], ["O", 0.0594, 0.213, 0.9672], ["O", 0.3442, 0.2777, 0.506], ["O", 0.8938, 0.9091, 0.895], ["O", 0.6418, 0.6384, 0.7942], ["O", 0.4005, 0.5722, 0.5572], ["O", 0.7247, 0.7146, 0.4892], ["O", 0.8479, 0.9019, 0.6799], ["Si", 0.8505, 0.8739, 0.9378], ["O", 0.2547, 0.5189, 0.7309], ["O", 0.2325, 0.0525, 0.6206], ["O", 0.1622, 0.4794, 0.5773], ["Si", 0.0957, 0.3715, 0.6735], ["Zr", 0.6206, 0.223, 0.8516], ["O", 0.3207, 0.3442, 0.5818], ["Si", 0.1249, 0.5375, 0.7389], ["O", 0.6492, 0.3165, 0.7286], ["O", 0.1968, 0.3819, 0.6433], ["O", 0.9413, 0.3294, 0.8252], ["Si", 0.3578, 0.8086, 0.8105], ["O", 0.4066, 0.903, 0.9877], ["Zr", 0.6506, 0.4201, 0.6824], ["Zr", 0.9146, 0.8814, 0.8398], ["Zr", 0.2377, 0.815, 0.5515], ["Si", 0.0213, 0.7538, 0.7179], ["O", 0.6501, 0.9855, 0.6793], ["Si", 0.1961, 0.3629, 0.5957], ["O", 0.8679, 0.3773, 0.9751], ["O", 0.4847, 0.555, 0.8393], ["O", 0.3644, 0.7942, 0.9239], ["O", 0.61, 0.1042, 0.9757], ["O", 0.3859, 0.1484, 0.5701], ["O", 0.4716, 0.5486, 0.4863], ["Zr", 0.6268, 0.0444, 0.9149], ["Zr", 0.9312, 0.5526, 0.6581], ["O", 0.7019, 0.1193, 0.5585], ["O", 0.347, 0.9359, 0.5744], ["O", 0.2036, 0.0794, 0.543], ["O", 0.3409, 0.2669, 0.8147], ["Si", 0.351, 0.4733, 0.7591], ["O", 0.8916, 0.8169, 0.6097], ["O", 0.623, 0.8884, 0.8982], ["O", 0.1945, 0.1214, 0.4665], ["O", 0.9247, 0.6805, 0.6948], ["O", 0.1732, 0.6678, 0.5635], ["O", 0.9964, 0.9924, 0.6374], ["O", 0.2547, 0.9211, 0.4961], ["O", 0.9374, 0.8125, 0.748], ["O", 0.1831, 0.7015, 0.8983], ["O", 0.0322, 0.6214, 0.9553], ["O", 0.1099, 0.7645, 0.5018], ["O", 0.1196, 0.2754, 0.7034], ["Si", 0.4292, 0.9941, 0.8634], ["O", 0.4251, 0.8741, 0.8442], ["O", 0.7984, 0.4666, 0.677], ["O", 0.1642, 0.0359, 0.7145], ["Si", 0.6243, 0.9899, 0.7255], ["O", 0.4914, 0.7554, 0.66], ["O", 0.9442, 0.8615, 0.9705], ["Si", 0.8142, 0.0633, 0.5707], ["O", 0.8661, 0.9662, 0.5463], ["O", 0.4113, 0.2614, 0.9647], ["O", 0.5213, 0.2107, 0.7794], ["O", 0.3193, 0.1459, 0.7518], ["Si", 0.4359, 0.2878, 0.9197], ["O", 0.8999, 0.8646, 0.4687], ["O", 0.6869, 0.5473, 0.535], ["O", 0.1079, 0.2732, 0.5839], ["O", 0.5404, 0.2126, 0.9071], ["O", 0.7771, 0.9994, 0.616], ["Si", 0.8485, 0.7124, 0.5848], ["O", 0.5695, 0.5556, 0.6892], ["O", 0.0654, 0.48, 0.7], ["O", 0.3123, 0.0446, 0.8522], ["O", 0.792, 0.7563, 0.934], ["O", 0.2987, 0.473, 0.8019], ["Si", 0.388, 0.2693, 0.55], ["O", 0.7242, 0.1287, 0.8822]]}, "structure_after_r2scan": {"lattice_angstrom": [[12.272, 0.0, 0.0], [0.0, 12.272, 0.0], [0.0, 0.0, 34.216]], "sites_fractional": [["Ga", 0.9782, 0.9726, 0.4438], ["Ga", 0.2737, 0.2346, 0.457], ["Ga", 0.9935, 0.4815, 0.4469], ["Ga", 0.2337, 0.7782, 0.4639], ["Ga", 0.5407, 0.0302, 0.4336], ["Ga", 0.7003, 0.2297, 0.4597], ["Ga", 0.4873, 0.5162, 0.4354], ["Ga", 0.7915, 0.7681, 0.4475], ["Sb", 0.1359, 0.3605, 0.4092], ["Sb", 0.3823, 0.1327, 0.4005], ["Sb", 0.129, 0.8762, 0.4021], ["Sb", 0.3509, 0.6464, 0.4036], ["Sb", 0.6278, 0.3777, 0.4062], ["Sb", 0.864, 0.1327, 0.4117], ["Sb", 0.6379, 0.8651, 0.4032], ["Sb", 0.8884, 0.6243, 0.4023], ["Ga", 0.0005, 0.2458, 0.3624], ["Ga", 0.2524, 0.0031, 0.3584], ["Ga", 0.005, 0.7516, 0.3575], ["Ga", 0.2451, 0.4965, 0.3605], ["Ga", 0.5072, 0.2581, 0.3574], ["Ga", 0.7544, 0.0053, 0.3602], ["Ga", 0.4979, 0.749, 0.3589], ["Ga", 0.7542, 0.504, 0.3595], ["Sb", 0.125, 0.125, 0.3138], ["Sb", 0.375, 0.375, 0.3138], ["Sb", 0.125, 0.625, 0.3138], ["Sb", 0.375, 0.875, 0.3138], ["Sb", 0.625, 0.125, 0.3138], ["Sb", 0.875, 0.375, 0.3138], ["Sb", 0.625, 0.625, 0.3138], ["Sb", 0.875, 0.875, 0.3138], ["Ga", 0.0, 0.0, 0.269], ["Ga", 0.25, 0.25, 0.269], ["Ga", 0.0, 0.5, 0.269], ["Ga", 0.25, 0.75, 0.269], ["Ga", 0.5, 0.0, 0.269], ["Ga", 0.75, 0.25, 0.269], ["Ga", 0.5, 0.5, 0.269], ["Ga", 0.75, 0.75, 0.269], ["Sb", 0.125, 0.375, 0.2242], ["Sb", 0.375, 0.125, 0.2242], ["Sb", 0.125, 0.875, 0.2242], ["Sb", 0.375, 0.625, 0.2242], ["Sb", 0.625, 0.375, 0.2242], ["Sb", 0.875, 0.125, 0.2242], ["Sb", 0.625, 0.875, 0.2242], ["Sb", 0.875, 0.625, 0.2242], ["Ga", 0.0, 0.25, 0.1793], ["Ga", 0.25, 0.0, 0.1793], ["Ga", 0.0, 0.75, 0.1793], ["Ga", 0.25, 0.5, 0.1793], ["Ga", 0.5, 0.25, 0.1793], ["Ga", 0.75, 0.0, 0.1793], ["Ga", 0.5, 0.75, 0.1793], ["Ga", 0.75, 0.5, 0.1793], ["Sb", 0.125, 0.125, 0.1345], ["Sb", 0.375, 0.375, 0.1345], ["Sb", 0.125, 0.625, 0.1345], ["Sb", 0.375, 0.875, 0.1345], ["Sb", 0.625, 0.125, 0.1345], ["Sb", 0.875, 0.375, 0.1345], ["Sb", 0.625, 0.625, 0.1345], ["Sb", 0.875, 0.875, 0.1345], ["Ga", 0.0025, 0.9946, 0.0864], ["Ga", 0.2452, 0.2554, 0.089], ["Ga", 0.992, 0.5084, 0.0881], ["Ga", 0.2471, 0.752, 0.0903], ["Ga", 0.4948, 0.0049, 0.0927], ["Ga", 0.748, 0.2512, 0.0885], ["Ga", 0.5047, 0.4945, 0.088], ["Ga", 0.7543, 0.7454, 0.089], ["Sb", 0.1166, 0.3826, 0.0432], ["Sb", 0.3656, 0.1187, 0.0469], ["Sb", 0.1157, 0.8517, 0.0407], ["Sb", 0.384, 0.6351, 0.0467], ["Sb", 0.6172, 0.3603, 0.0389], ["Sb", 0.8725, 0.129, 0.0428], ["Sb", 0.6315, 0.8882, 0.052], ["Sb", 0.8592, 0.6165, 0.0379], ["Ga", 0.9681, 0.2793, 0.9993], ["Ga", 0.2594, 0.9737, 0.0046], ["Ga", 0.9878, 0.7237, 0.9885], ["Ga", 0.2453, 0.5197, 0.0065], ["Ga", 0.509, 0.2009, 0.9987], ["Ga", 0.7219, 0.0239, 0.0018], ["Ga", 0.496, 0.7871, 0.0081], ["Ga", 0.7514, 0.4672, 0.9905], ["O", 0.4652, 0.4099, 0.913], ["O", 0.7329, 0.7311, 0.5645], ["Si", 0.5116, 0.6074, 0.7958], ["O", 0.9561, 0.1632, 0.7507], ["Si", 0.4343, 0.6264, 0.5184], ["O", 0.9458, 0.4912, 0.8844], ["O", 0.1278, 0.1666, 0.8021], ["Si", 0.2895, 0.0482, 0.5769], ["Zr", 0.234, 0.5901, 0.6117], ["Zr", 0.482, 0.4714, 0.5982], ["O", 0.5412, 0.6989, 0.5305], ["O", 0.5532, 0.9324, 0.6175], ["O", 0.9378, 0.6864, 0.5455], ["O", 0.7007, 0.6899, 0.6748], ["O", 0.9557, 0.4238, 0.5514], ["O", 0.3055, 0.7431, 0.6075], ["Zr", 0.6487, 0.2409, 0.573], ["O", 0.3382, 0.7129, 0.5053], ["O", 0.7601, 0.9671, 0.9526], ["Si", 0.6454, 0.2031, 0.7586], ["O", 0.9313, 0.2584, 0.9066], ["Zr", 0.372, 0.4113, 0.8483], ["O", 0.4368, 0.9847, 0.9116], ["O", 0.3155, 0.9104, 0.6725], ["O", 0.0882, 0.594, 0.8463], ["O", 0.5949, 0.3584, 0.6231], ["Si", 0.6451, 0.0167, 0.6309], ["Zr", 0.1013, 0.5415, 0.9107], ["O", 0.3348, 0.2701, 0.8866], ["Zr", 0.1422, 0.9595, 0.6573], ["Zr", 0.9725, 0.4863, 0.8219], ["O", 0.7262, 0.2208, 0.7973], ["O", 0.0574, 0.807, 0.8425], ["Zr", 0.7985, 0.4219, 0.5234], ["Si", 0.7433, 0.6496, 0.8243], ["O", 0.6072, 0.1184, 0.4662], ["O", 0.905, 0.1393, 0.5802], ["Zr", 0.8431, 0.3896, 0.9112], ["O", 0.9881, 0.3558, 0.6437], ["O", 0.4686, 0.5317, 0.7596], ["O", 0.0844, 0.5303, 0.4859], ["O", 0.2487, 0.9703, 0.9508], ["O", 0.4445, 0.7194, 0.7908], ["O", 0.0678, 0.4827, 0.7733], ["Zr", 0.8987, 0.1813, 0.8033], ["O", 0.5806, 0.5923, 0.6145], ["O", 0.6937, 0.6171, 0.8673], ["O", 0.2786, 0.5108, 0.8807], ["Si", 0.147, 0.7138, 0.8516], ["O", 0.1048, 0.8732, 0.5645], ["O", 0.6737, 0.0792, 0.7473], ["O", 0.3848, 0.3405, 0.7434], ["O", 0.3638, 0.507, 0.6324], ["Zr", 0.7901, 0.7753, 0.7129], ["O", 0.6287, 0.1414, 0.6193], ["O", 0.7081, 0.4826, 0.9375], ["O", 0.872, 0.4368, 0.4737], ["Zr", 0.9915, 0.8462, 0.5234], ["Zr", 0.5981, 0.4776, 0.8852], ["O", 0.4928, 0.9824, 0.7228], ["Si", 0.1825, 0.0215, 0.4977], ["O", 0.7853, 0.3296, 0.5785], ["O", 0.5321, 0.3532, 0.8452], ["Zr", 0.4168, 0.8454, 0.6317], ["O", 0.1233, 0.1793, 0.8909], ["O", 0.5109, 0.6137, 0.9095], ["O", 0.8367, 0.564, 0.8101], ["O", 0.2533, 0.5586, 0.956], ["O", 0.1099, 0.6598, 0.732], ["O", 0.8565, 0.5895, 0.6066], ["O", 0.3172, 0.8845, 0.7735], ["O", 0.5327, 0.0622, 0.8515], ["O", 0.718, 0.3539, 0.8752], ["O", 0.676, 0.8683, 0.7361], ["Zr", 0.2294, 0.1707, 0.8494], ["O", 0.1063, 0.3805, 0.9214], ["Zr", 0.6354, 0.7338, 0.917], ["Si", 0.5864, 0.638, 0.6593], ["Zr", 0.3467, 0.6279, 0.9147], ["O", 0.7955, 0.7709, 0.8252], ["O", 0.0888, 0.8203, 0.6824], ["Si", 0.8817, 0.9115, 0.6339], ["Si", 0.393, 0.2326, 0.7705], ["O", 0.0537, 0.9849, 0.493], ["O", 0.0843, 0.5826, 0.6328], ["Zr", 0.3354, 0.9775, 0.7279], ["O", 0.5076, 0.3109, 0.5526], ["Si", 0.6702, 0.67, 0.5283], ["O", 0.9114, 0.0294, 0.8212], ["Zr", 0.0598, 0.5577, 0.5391], ["Zr", 0.9499, 0.2911, 0.5891], ["O", 0.5801, 0.7394, 0.9694], ["O", 0.2556, 0.7373, 0.8258], ["O", 0.7094, 0.2924, 0.5085], ["Zr", 0.1146, 0.1556, 0.7446], ["Si", 0.0581, 0.2557, 0.9214], ["Si", 0.3614, 0.908, 0.9417], ["O", 0.0577, 0.2091, 0.9655], ["O", 0.3384, 0.2676, 0.504], ["O", 0.8903, 0.9061, 0.8958], ["O", 0.6417, 0.6358, 0.7929], ["O", 0.3973, 0.5583, 0.5568], ["O", 0.7197, 0.708, 0.4875], ["O", 0.8367, 0.8849, 0.6762], ["Si", 0.8472, 0.869, 0.9386], ["O", 0.2576, 0.509, 0.7289], ["O", 0.2263, 0.0558, 0.6186], ["O", 0.1714, 0.4629, 0.5735], ["Si", 0.0983, 0.359, 0.6716], ["Zr", 0.6217, 0.2161, 0.8511], ["O", 0.3234, 0.3245, 0.5811], ["Si", 0.1279, 0.53, 0.7357], ["O", 0.6543, 0.2885, 0.7235], ["O", 0.1983, 0.3655, 0.641], ["O", 0.9444, 0.3268, 0.8222], ["Si", 0.3582, 0.8041, 0.8083], ["O", 0.408, 0.9008, 0.9874], ["Zr", 0.6564, 0.3934, 0.6767], ["Zr", 0.9123, 0.8784, 0.8411], ["Zr", 0.2419, 0.8029, 0.5497], ["Si", 0.0231, 0.7425, 0.7123], ["O", 0.6615, 0.01, 0.6771], ["Si", 0.1987, 0.3468, 0.5934], ["O", 0.8675, 0.3737, 0.9736], ["O", 0.4874, 0.5465, 0.8374], ["O", 0.3664, 0.7878, 0.9244], ["O", 0.6081, 0.1005, 0.9757], ["O", 0.3887, 0.1331, 0.5663], ["O", 0.4723, 0.5377, 0.4863], ["Zr", 0.6251, 0.039, 0.9154], ["Zr", 0.933, 0.5373, 0.6537], ["O", 0.7113, 0.1001, 0.5502], ["O", 0.3424, 0.9255, 0.577], ["O", 0.2042, 0.0674, 0.5412], ["O", 0.3405, 0.2583, 0.8131], ["Si", 0.3542, 0.4647, 0.7572], ["O", 0.8946, 0.802, 0.6085], ["O", 0.6226, 0.8834, 0.8979], ["O", 0.1943, 0.1114, 0.4645], ["O", 0.9294, 0.6661, 0.6896], ["O", 0.1747, 0.6561, 0.5613], ["O", 0.9909, 0.9828, 0.6362], ["O", 0.2611, 0.9128, 0.4944], ["O", 0.9384, 0.798, 0.7429], ["O", 0.1864, 0.6966, 0.8967], ["O", 0.0308, 0.6183, 0.9539], ["O", 0.1185, 0.758, 0.4989], ["O", 0.1222, 0.2655, 0.7027], ["Si", 0.429, 0.9876, 0.8625], ["O", 0.4254, 0.8683, 0.8424], ["O", 0.8024, 0.4476, 0.6726], ["O", 0.165, 0.0264, 0.7112], ["Si", 0.625, 0.9812, 0.7211], ["O", 0.492, 0.7323, 0.6623], ["O", 0.9417, 0.8569, 0.9709], ["Si", 0.8193, 0.0464, 0.5669], ["O", 0.8736, 0.9468, 0.545], ["O", 0.4083, 0.2533, 0.9636], ["O", 0.522, 0.2031, 0.7781], ["O", 0.3216, 0.1354, 0.75], ["Si", 0.4346, 0.2802, 0.9189], ["O", 0.9017, 0.856, 0.4671], ["O", 0.6924, 0.5395, 0.5336], ["O", 0.1087, 0.26, 0.5808], ["O", 0.5392, 0.2051, 0.9064], ["O", 0.7775, 0.9861, 0.6122], ["Si", 0.8503, 0.701, 0.5824], ["O", 0.5712, 0.5261, 0.6854], ["O", 0.0693, 0.4692, 0.6973], ["O", 0.3106, 0.0366, 0.8519], ["O", 0.7898, 0.7509, 0.9341], ["O", 0.3021, 0.465, 0.8001], ["Si", 0.3874, 0.2553, 0.547], ["O", 0.7229, 0.1219, 0.8824]]}, "definitions": "The barrier for holes is the channel's valence edge less the insulator's, and that for electrons is the insulator's conduction edge less the channel's. By our own rule, the glass's valence edge passes over one filled level for every 20 anions, which in oxides usually puts it 0.2 to 0.7 eV under the highest, and with nitrogen can put it further. Its conduction edge passes over up to as many empty levels that are spread over fewer than ten atoms.", "run_times": ["r²SCAN and HSE06 on the channel's crystal in our DFT code (8 atoms): 64 s on 16 vCPUs (AMD EPYC).", "melt, quench and vibrations of the glass with PET-MAD, 6 runs (108 atoms): 3,154 to 3,234 s each on 4 vCPUs (AMD EPYC).", "r²SCAN relaxation of the glass in our DFT code, 6 runs (108 atoms): 109 to 678 s each on 16 vCPUs (AMD EPYC, Intel Xeon).", "levels of the glass in our DFT code, once with HSE06 and twice with dielectric-dependent PBE0, 6 runs (108 atoms): 219 to 726 s each on 16 vCPUs (AMD EPYC, Intel Xeon).", "melt and quench of the insulator on the channel with PET-MAD, 10 runs (262 atoms): 1,162 to 1,742 s each on 16 vCPUs (AMD EPYC).", "r²SCAN relaxation of the stack in our DFT code, 10 runs (262 atoms): 346 to 1,189 s each on 16 vCPUs (AMD EPYC, Intel Xeon)."]}